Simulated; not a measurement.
{"formula": "LaTi2Al20", "space_group": "Fd-3m", "property": "sound speeds, the Debye temperature, and rough estimates of the thermal conductivity", "method": {"name": "Christoffel's equation for sound, starting from the crystal as relaxed in r²SCAN+D3", "program": "dft", "run_in": "r²SCAN+D3", "by_quantity": ["Debye temperature, longitudinal speed of sound, transverse speed of sound: r²SCAN+D3, from the elastic constants"], "in_general": "The elastic constants, from strained cells in the ground state's own method, give the speeds and the Debye temperature. Cahill's model gives the conductivity of a glass, and Slack's formula a rough one for the crystal, with no scattering calculated and the anharmonicity guessed from Poisson's ratio. In our test on 51 measured crystals, with r²SCAN's elastic constants, Slack's was typically off by a factor of 2.6, either way. The ground state's own program gives the stresses. Our own scripts fit the elastic constants to them, and apply the published formulas."}, "structure": {"origin_choice": 2, "cell": {"a": 14.567}, "sites": [["La", "8a", 0.125, 0.125, 0.125], ["Ti", "16d", 0.5, 0.5, 0.5], ["Al", "16c", 0, 0, 0], ["Al", "48f", 0.4873, 0.125, 0.125], ["Al", "96g", 0.059, 0.059, 0.3261]], "relaxed_in": "r²SCAN+D3", "starting_structure": "a measured one from the Crystallography Open Database"}, "values": {"longitudinal_sound_speed_of_a_polycrystal_in_km/s": 7.6, "shear_sound_speed_of_a_polycrystal_in_km/s": 4.65, "Debye_mean_of_the_sound_speeds_in_km/s": 5.13, "highest_sound_speed_in_any_direction_in_km/s": 7.81, "lowest_sound_speed_in_any_direction_in_km/s": 4.29, "acoustic_impedance_of_a_polycrystal_in_MRayl": 25.3, "Debye_temperature_from_the_elastic_constants_in_K": 596, "least_lattice_thermal_conductivity_at_300_K_by_Cahill's_model_in_W/(m_K)": 1.16, "lattice_thermal_conductivity_at_300_K_by_Slack's_formula_in_W/(m_K)": null}, "notes_on_the_results": {"notes": ["Sound, from the elastic constants by the DFT code's r²SCAN+D3: in a polycrystal 7.60 km/s lengthwise and 4.65 in shear, from a bulk modulus of 96.4 GPa, a shear modulus of 72.0 GPa and a density of 3.33 g/cm³. Its acoustic impedance is 25.3 MRayl.", "The three waves' speeds in km/s are 7.31, 4.91 and 4.91 along a. Over all directions they range from 4.29 to 7.81.", "Debye temperature: 596 K, from a mean speed of 5.13 km/s, which is over the single crystal's directions and weights the slowest waves most.", "Cahill's model gives 1.16 W/(m K) at 300 K for the conductivity that its lattice would have as a glass, which is roughly the least that it could have.", "In r²SCAN+D3 it is a metal, whose electrons carry and scatter heat, so Slack's estimate is left out."]}, "run_times": {"this_calculation": ["r²SCAN+D3 relaxation in a fixed cell for the elastic constants, 2 runs (46 atoms, 7×7×7 k-mesh, 5 steps): 3.8 to 4.1 min each on 16 vCPUs (AMD EPYC)."]}}